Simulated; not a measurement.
{"material": "amorphous Zr₆₂Hf₃₈ oxide", "family": "amorphous high-κ oxides", "design": {"base": "Hf", "second": "Zr", "second_percent": 62, "third": null, "third_percent": 0, "fourth": null, "fourth_percent": 0, "nitrogen": 0}, "nominal_atomic_percent": {"Hf": 12.67, "O": 66.67, "Zr": 20.67}, "method": "One cell of this glass, which learned potentials quenched from the melt and DFT then relaxed. One cell's values scatter about the glass's. Springs kept the hot anions from pairing. So fast a quench leaves more disorder than a real glass has, and the composition may really crystallise or unmix. VASP then calculated the cells in r²SCAN+rVV10 at one k-point, without spin. A cell counts as relaxed if no force is over 0.15 eV/Å. A learned potential proposes how the ions follow a strain or a field, and directions in which it slides are pinned. That can leave one cell's modulus a fifth too high. The moduli are Voigt's averages, an upper bound. Neighbours are counted within 1.32 times the cation's usual distance to its three nearest anions, and their means are over the cations. The mean bond length averages each kind of bond's median. The formation energy is from the elements' crystals and molecules, whose runs had their own cutoff and k-meshes, with no correction. The electrons' responses are plain r²SCAN's. The spectrum is of independent electrons on a finer mesh, with the empty bands raised by HSE06's shift. Tauc's line is fitted where α is 30,000 to 200,000 per cm, and no gap is given where it ends well below the cells' lowest transitions. The index is at 633 nm, from ε∞ in a finite field, with that spectrum's dispersion.", "check_against_measurements": {"summary": "Against measurements on dense films and bulk glasses of oxides and oxynitrides, this method's mean error, and its root-mean-square error in a change, were: density 1% low and 5% (45 cases); Young's modulus 18% low and 21% (29 cases); index 1% high and 3% (34 cases); dielectric constant κ 3% low and 37% (76 cases); Tauc gap 13% low and 23% (31 cases, and 1 with no value). Over amorphous materials of all sorts, they were 1% high and 2% for 50 bond lengths, and 1% high and 13% for 53 coordination numbers. No formation energy or thermal conductivity was compared.", "properties": {"density": {"bar": "met", "least_change_taken_as_resolved": "12%"}, "Young's modulus": {"bar": "missed, with an error in a change of 21% (23% among films), against a bar of 11% and 64% for predicting no change", "least_change_taken_as_resolved": "26%"}, "refractive index": {"bar": "missed, with an error in a change of 4.1% among films, against a bar of 3.5% and 19% for predicting no change", "least_change_taken_as_resolved": "7%"}, "dielectric constant κ": {"bar": "missed, with an error in a change of 37% (45% among films), against a bar of 15% and 90% for predicting no change", "least_change_taken_as_resolved": "57%"}, "Tauc gap": {"bar": "missed, with an error in a change of 23%, against a bar of 9% and 39% for predicting no change", "least_change_taken_as_resolved": "26%"}, "mean bond length": {"bar": "missed, with an error in a change of 2.7% among films, against a bar of 2% and 22% for predicting no change", "least_change_taken_as_resolved": "4%"}, "mean coordination number": {"bar": "missed, with an error in a change of 13% (15% among films), against a bar of 10% and 69% for predicting no change", "least_change_taken_as_resolved": "17%"}}}, "known_limit": "In the comparison with measurements, five of nine films with much La or Zr had a calculated κ of 1.6 to 1.8 times the measured one, though two of LaLuO₃ had a third too little. So a rise in κ that comes from adding either may not be real.", "atoms_in_the_cell": {"Hf": 13, "O": 68, "Zr": 21}, "density_g_per_cm3": 6.988, "youngs_modulus_gpa": 137.34, "mean_coordination": 6.5, "mean_bond_length_angstrom": 2.129, "formation_energy_ev_per_atom": -3.667, "static_dielectric_constant": 22.313, "refractive_index": 2.152, "tauc_gap_ev": 5.156, "bulk_modulus_gpa": 128.208, "shear_modulus_gpa": 51.965, "electronic_dielectric_constant": 4.48, "hse06_gap_between_levels_at_gamma_ev": 5.025, "failures": [], "structure_from_the_learned_potential": {"cubic_cell_side_angstrom": 10.837, "positions_angstrom": {"Hf": [[2.103, 0.276, 9.312], [8.688, 3.916, 2.933], [10.678, 10.116, 3.059], [5.727, 7.304, 6.768], [10.443, 1.417, 0.624], [2.547, 1.479, 6.209], [0.223, 4.173, 7.143], [6.749, 1.36, 3.461], [2.793, 8.189, 4.286], [7.857, 9.198, 4.824], [1.086, 3.265, 3.478], [7.157, 9.819, 8.506], [4.885, 2.112, 8.268]], "O": [[5.178, 2.541, 10.335], [1.702, 7.159, 10.657], [6.585, 9.736, 10.541], [10.213, 2.671, 9.641], [4.093, 4.754, 10.343], [4.89, 1.244, 4.035], [1.96, 9.545, 10.601], [2.521, 2.228, 4.359], [8.816, 8.311, 0.289], [7.917, 0.537, 4.97], [6.809, 7.471, 1.866], [5.572, 5.33, 5.659], [9.993, 5.306, 8.695], [1.85, 9.566, 2.834], [0.304, 7.956, 8.25], [8.845, 8.795, 8.526], [7.066, 2.981, 2.156], [10.146, 3.291, 1.404], [1.699, 10.732, 7.3], [0.972, 1.22, 2.61], [4.352, 8.113, 2.868], [6.453, 3.264, 7.616], [3.754, 3.175, 6.633], [0.151, 5.118, 3.021], [4.421, 0.731, 6.886], [0.663, 2.28, 6.543], [6.732, 7.523, 4.862], [6.598, 9.484, 6.57], [9.059, 3.138, 7.062], [0.095, 10.374, 9.203], [8.228, 5.088, 1.266], [2.157, 7.058, 2.413], [10.074, 2.876, 4.145], [1.326, 4.612, 5.289], [8.743, 0.7, 10.433], [9.861, 5.53, 6.179], [3.559, 6.218, 4.47], [5.378, 5.165, 2.093], [8.598, 5.788, 3.743], [1.52, 1.491, 0.005], [9.438, 8.266, 5.982], [6.249, 10.003, 3.912], [1.901, 5.099, 7.777], [6.06, 8.125, 8.62], [10.517, 10.053, 0.983], [10.282, 6.291, 0.573], [9.252, 0.799, 2.334], [2.979, 10.496, 4.834], [6.645, 0.462, 1.679], [1.535, 4.607, 10.381], [4.092, 6.34, 7.639], [7.464, 6.22, 7.274], [7.608, 3.119, 4.667], [4.126, 0.102, 9.49], [2.866, 2.232, 8.833], [3.856, 1.871, 1.471], [4.212, 7.471, 10.676], [4.271, 8.437, 5.743], [6.671, 5.838, 10.197], [10.537, 10.675, 5.102], [6.617, 0.926, 8.698], [1.271, 7.614, 5.385], [8.644, 9.251, 2.958], [10.49, 7.828, 3.083], [9.115, 0.426, 7.42], [7.817, 3.489, 10.086], [3.981, 10.244, 1.481], [2.181, 3.879, 1.898]], "Zr": [[10.634, 9.796, 7.227], [5.146, 0.558, 0.318], [2.898, 5.999, 9.4], [5.442, 6.566, 3.466], [2.946, 3.074, 0.044], [9.565, 4.461, 10.523], [8.244, 10.179, 1.062], [2.979, 0.645, 2.905], [3.002, 8.454, 1.15], [6.214, 4.257, 0.511], [1.249, 5.666, 1.347], [10.737, 6.444, 4.562], [8.826, 7.041, 1.981], [4.967, 10.338, 5.377], [6.179, 7.613, 10.716], [9.46, 1.615, 5.629], [3.32, 5.073, 6.15], [7.282, 4.382, 6.264], [8.384, 2.057, 8.789], [0.068, 8.601, 10.241], [9.324, 6.954, 7.647]]}}, "structure_relaxed_by_dft": {"cubic_cell_side_angstrom": 10.815, "positions_angstrom": {"Hf": [[2.094, 0.264, 9.287], [8.672, 3.923, 2.93], [10.664, 10.082, 3.047], [5.711, 7.295, 6.772], [10.415, 1.401, 0.616], [2.554, 1.46, 6.194], [0.226, 4.148, 7.118], [6.749, 1.377, 3.449], [2.796, 8.192, 4.3], [7.858, 9.184, 4.822], [1.058, 3.243, 3.455], [7.181, 9.823, 8.487], [4.885, 2.132, 8.236]], "O": [[5.159, 2.541, 10.3], [1.691, 7.151, 10.674], [6.574, 9.723, 10.512], [10.198, 2.649, 9.62], [4.066, 4.746, 10.294], [4.881, 1.25, 4.023], [1.948, 9.523, 10.581], [2.496, 2.219, 4.35], [8.796, 8.299, 0.279], [7.903, 0.547, 4.965], [6.797, 7.493, 1.853], [5.568, 5.33, 5.655], [9.979, 5.267, 8.665], [1.854, 9.548, 2.842], [0.327, 7.919, 8.247], [8.848, 8.751, 8.494], [7.069, 2.969, 2.113], [10.136, 3.277, 1.41], [1.707, 10.684, 7.275], [0.957, 1.217, 2.593], [4.347, 8.126, 2.887], [6.46, 3.269, 7.595], [3.754, 3.171, 6.612], [0.097, 5.101, 3.018], [4.423, 0.736, 6.871], [0.662, 2.248, 6.533], [6.719, 7.521, 4.862], [6.614, 9.474, 6.559], [9.048, 3.114, 7.039], [0.09, 10.352, 9.183], [8.217, 5.086, 1.264], [2.162, 7.04, 2.444], [10.029, 2.854, 4.146], [1.307, 4.599, 5.272], [8.711, 0.683, 10.402], [9.805, 5.482, 6.155], [3.565, 6.227, 4.469], [5.388, 5.166, 2.084], [8.55, 5.8, 3.742], [1.51, 1.483, 0.0], [9.443, 8.196, 5.939], [6.257, 9.99, 3.903], [1.893, 5.081, 7.755], [6.061, 8.133, 8.605], [10.489, 10.037, 0.987], [10.259, 6.292, 0.56], [9.202, 0.802, 2.327], [2.982, 10.476, 4.832], [6.606, 0.46, 1.679], [1.498, 4.603, 10.368], [4.076, 6.341, 7.627], [7.445, 6.218, 7.269], [7.562, 3.137, 4.625], [4.109, 0.086, 9.463], [2.849, 2.211, 8.789], [3.839, 1.882, 1.455], [4.198, 7.454, 10.659], [4.269, 8.433, 5.758], [6.666, 5.822, 10.17], [10.511, 10.621, 5.088], [6.59, 0.936, 8.691], [1.28, 7.587, 5.403], [8.637, 9.227, 2.958], [10.49, 7.813, 3.057], [9.07, 0.384, 7.417], [7.815, 3.473, 10.08], [3.972, 10.232, 1.473], [2.171, 3.886, 1.904]], "Zr": [[10.635, 9.746, 7.221], [5.135, 0.561, 0.293], [2.875, 6.01, 9.374], [5.44, 6.56, 3.468], [2.912, 3.073, 0.032], [9.57, 4.449, 10.509], [8.2, 10.161, 1.074], [2.99, 0.654, 2.898], [2.992, 8.442, 1.168], [6.203, 4.23, 0.502], [1.238, 5.666, 1.371], [10.701, 6.451, 4.572], [8.799, 7.029, 1.972], [4.981, 10.323, 5.373], [6.163, 7.601, 10.677], [9.462, 1.586, 5.632], [3.305, 5.065, 6.13], [7.289, 4.395, 6.235], [8.366, 2.058, 8.771], [0.058, 8.571, 10.237], [9.309, 6.917, 7.634]]}}, "run_times": ["melt and quench on the learned potential PET-MAD-S 1.6 (with VASP's single points, to correct its pressure), 4 runs (99 to 102 atoms): 6,237 to 11,161 s each on 4 vCPUs (AMD EPYC, Intel Xeon).", "r²SCAN+rVV10 relaxation in VASP, 6 runs (99 to 102 atoms): 459 to 1,615 s each on 16 vCPUs (AMD EPYC, Intel Xeon).", "r²SCAN response to a field in VASP, 4 runs (102 atoms): 1,077 to 2,517 s each on 16 vCPUs (AMD EPYC, Intel Xeon).", "r²SCAN+rVV10 force constants in VASP, 4 runs (102 atoms): 549 to 969 s each on 16 vCPUs (AMD EPYC, Intel Xeon).", "r²SCAN+rVV10 elastic constants in VASP, 5 runs (102 atoms): 878 to 1,934 s each on 16 vCPUs (AMD EPYC, Intel Xeon).", "HSE06 levels in VASP, 4 runs (102 atoms): 212 to 338 s each on 16 vCPUs (AMD EPYC, Intel Xeon).", "r²SCAN optical spectrum in VASP, 4 runs (102 atoms): 559 to 1,111 s each on 16 vCPUs (AMD EPYC, Intel Xeon).", "melt and quench on the learned potential PET-MAD-S 1.6, 2 runs (102 atoms): 3,990 to 4,422 s each on 4 vCPUs (Intel Xeon).", "r²SCAN+rVV10 elastic constants in VASP, with no result: 866 s on 16 vCPUs (Intel Xeon)."]}